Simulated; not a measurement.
{"formula": "CsLiCN2", "space_group": "P2/c", "property": "point defect", "of": {"defect": "Zn on Li's site"}, "method": {"name": "HSE06 supercell at one k-point, with the atoms held where r²SCAN left them after a search in PBEsol, and corrected for its size", "program": "VASP 6.6.1, with our DFT code for the band gap and the permittivities, and pydefect 0.10.1 for the correction"}, "notes": ["Charges from +1 to −1 were calculated, in a supercell of 60 atoms whose images lie 10.2 Å apart. There, at one mean-value k-point, away from Γ, VASP relaxed twelve defect structures with PBEsol, and then, with r²SCAN, the best at each charge that the defect held. A relaxation stops, often at its first step in the second functional, once it is predicted to gain under 4 meV more in the first or 8 meV in the second, and that gain is counted. One that runs out of steps may have up to 50 meV left. The size correction (after Kumagai and Oba) uses a static permittivity of 9 to 49 by axis.", "Only the nearest neighbours are listed, so longer bonds may be left out.", "The remaining notes are on the crystal's structure and ground state.", "The gap in r²SCAN is typically 20 to 30% too narrow, by our tests."], "caution": "Some of these results are doubtful; see the notes after them.", "structure": {"cell": {"a": 6.224, "b": 4.709, "c": 5.969, "beta": 112.86}, "sites": [["Cs", "2e", 0, 0.2414, 0.25], ["Li", "2f", 0.5, 0.9938, 0.25], ["C", "2b", 0.5, 0.5, 0], ["N", "4g", 0.377, 0.2849, 0.9515]], "relaxed_in": "r²SCAN", "starting_structure": "a calculated one from the Alexandria database"}, "values": {"host_band_gap_eV": 4.01, "stable_charges": null, "transition_levels": [{"charges": "+1/-1", "above_valence_band_eV": null, "below_conduction_band_eV": null}]}, "ground_state": {"method": "r²SCAN", "program": "our DFT code", "energy_above_hull_meV_per_atom": 51, "magnetic_order": "none"}, "notes_on_the_results": {"notes": ["VASP then ran HSE06 on three of the defect's structures and on the perfect cell, with the atoms held. Those are the states that were stable in r²SCAN or might become so, and the hybrid hasn't tested any other charge. The valence-band top is the perfect cell's highest level, moved by r²SCAN's step from its k-point to the true top, and the gap of 4.0 eV is HSE06's by our DFT code.", "As the Fermi level rises through the gap, the defect's charge seems to go from +1 to −1. (+1/−1) isn't settled: at a charge of 0, the study in r²SCAN, with self-interaction taken out, traps its electron, and the hybrid binds it less than that study does, and by under 0.6 eV if at all, on a structure from that study. Whatever that state's energy, the charges +1 and −1 cross 3.21 eV above the valence-band top and 0.80 eV below the conduction-band bottom, so the donor level is at least that deep. The charge of −1 may not be stable at all, since the state at a charge of 0 may lie lower.", "Counting from the valence-band top, the study from r²SCAN's energies, in the same gap, has (+1/0) at 2.85 eV; (0/−1) unsettled at 3.66 eV. That study's energy at a charge of 0 isn't plain r²SCAN's, whose self-interaction tends to spread a carrier. The trapped electron's energy is taken from its orbital, as calculated in the same structure without that carrier. Not all of that study's levels are settled.", "At a charge of +1, it has 4 N at 2.06 Å, where Li had 4 N at 2.11 to 2.14 Å. At a charge of −1, it has 4 N at 2.37 to 2.89 Å and 1 C at 2.72 Å, where Li had 4 N at 2.11 to 2.14 Å and 1 C at 2.76 Å, and lies 0.8 Å off the site, and 2 N atoms have moved 0.8 to 1.0 Å off their sites.", "With self-interaction taken out, the study in r²SCAN traps an electron 1.16 eV from the conduction-band bottom, at a charge of 0. Methods can differ by half an eV or more on such a carrier, even on one structure.", "These further numbers aren't settled. A state at a charge of 0 isn't counted, since a carrier is bound less than in r²SCAN with its self-interaction taken out. If it is counted, then by HSE06's own states, at +1, 0 and −1, the metastable (+1/0) lies 0.57 eV below the conduction-band bottom.", "HSE06 often makes so wide a gap too narrow, by a few tenths of an eV or, in the widest, by over 2 eV, so levels may lie further from one edge or both than is given, and one just inside the true gap may be missed."], "on_the_method": {"known_error": "Twenty donors' levels were 0.13 eV from measured ones on average, but the eight deeper than 0.1 eV were 0.3 off and the worst 1.2."}}, "run_times": {"this_property": ["Our DFT code, r²SCAN single point (10 atoms, 60 k-points): 9 s on 4 vCPUs (Intel Xeon).", "Our DFT code, HSE06 single point with band energies (10 atoms, 36 k-points, bands at 5 k-points): 46 s on 16 vCPUs (Intel Xeon).", "Our DFT code, r²SCAN single point with band energies (10 atoms, 126 k-points, bands at 4 k-points): 10 s on 4 vCPUs (Intel Xeon).", "Our DFT code, r²SCAN DFPT Γ-point phonons, permittivity and Born charges with their ground state (10 atoms, 60 k-points, further k-points of its own for the field's response): 19 s on 16 vCPUs (Intel Xeon).", "pydefect, finite-size charge corrections, 19 runs: 2 to 4 s each on 4 vCPUs (AMD EPYC), summing to 56 s.", "Its runs, timed or not, include those on the perfect crystal, and the semilocal search for the defect's structures."]}}